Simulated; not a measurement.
{"formula": "Ti2VNi", "space_group": "P4/mmm", "property": "Bader charges", "method": {"name": "r²SCAN, with Bader's analysis of the density", "program": "our DFT code", "known_error": "In our tests on over 100 crystals, our DFT code's and VASP's mean charges of an element differed by 0.01 e in the median, and by about 0.3 e at most, in perchlorates, where our DFT code's match a calculation with all the electrons."}, "notes": ["A Bader charge is not an oxidation state: in a salt it's usually smaller, and in an alloy it also counts how the atoms share the space.", "Our own script averages the atoms' charges, and gives any maximum of the density on a bond between two like atoms of a non-metal or metalloid to those atoms.", "Electrons between the atoms, as in an electride, count as an atom's unless the density has a maximum there.", "The remaining notes are on the crystal's structure and ground state.", "A non-collinear magnetic order, of which none was calculated, may be lower.", "r²SCAN can give a metal moments that are too large, or that the real one lacks, and can choose the wrong order."], "values": {"mean_charges_e": {"Ti": 1.0, "V": -0.55, "Ni": -1.46}, "mean_basin_volumes_Å3": {"Ti": 11.4, "V": 16.8, "Ni": 17.9}}, "structure": {"cell": {"a": 3.058, "c": 6.151}, "sites": [["Ti", "2g", 0, 0, 0.2599], ["V", "1c", 0.5, 0.5, 0], ["Ni", "1d", 0.5, 0.5, 0.5]], "relaxed_in": "r²SCAN", "starting_structure": "a calculated one from the Alexandria database"}, "ground_state": {"method": "r²SCAN", "program": "our DFT code", "energy_above_hull_meV_per_atom": 13, "magnetic_order": "antiferromagnetic"}, "run_times": {"this_property": ["Our DFT code, r²SCAN single point with Bader charges (8 atoms, 768 k-points, spin-polarised): 51 s on 4 vCPUs (AMD EPYC)."]}}